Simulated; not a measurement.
{"series": "Defects on Si's site in 4H-SiC, at a charge of +1, as scatterers of heat", "what_changes": "the guest", "about": "These values are gathered from the members' own records, and the series may have further members that aren't given here. A pair of members is compared in the methods that have both. The methods disagree on it if two put it in opposite orders, each by more than any stated margin, and it's otherwise too close to tell if one is within that margin. Signs are counted likewise. A percentage is null where the mean size is within the margin. Agreement between methods doesn't show that they're right.", "quantities": [{"quantity": "the thermal resistivity that 1e20 defects per cm³ add at 300 K, in m K/kW", "methods_and_checks": ["Each value is from VASP's force constants in that method, our T-matrix for one defect, and phono3py's Boltzmann equation, with our own sum over the three lowest branches. HSE06 and PBEsol take part of their force constants from r²SCAN, so the three aren't independent. Scattering by free carriers is left out, and for dopants that give them the measured added resistivity is typically four times r²SCAN's. For other impurities r²SCAN's is typically off by a factor of 1.6, either way. Both missed our pass mark of 1.5. Defects nearly always lower the conductivity, so the tally of signs says little here."], "members": [{"member": "P", "note": "It's at 2a (0, 0, 0).", "r²SCAN": 0.093, "HSE06": 0.097, "PBEsol": 0.103}, {"member": "K", "note": "It's at 2a (0, 0, 0).", "r²SCAN": 4.21, "HSE06": 4.16, "PBEsol": 6.38}, {"member": "Ca", "note": "It's at 2a (0, 0, 0).", "r²SCAN": 4.49, "HSE06": 4.48, "PBEsol": 4.74}, {"member": "V", "note": "It's at 2a (0, 0, 0).", "r²SCAN": 1.82, "HSE06": 1.75, "PBEsol": 2.03}, {"member": "Cr", "note": "It's rough in every method, for a reason that its own record gives. It's at 2b (0.3333, 0.6667, 0.25).", "r²SCAN": 1.87, "HSE06": 1.85, "PBEsol": 2.01}, {"member": "Mn", "note": "It's at 2a (0, 0, 0).", "r²SCAN": 2.02, "HSE06": 2.12, "PBEsol": 2.16}, {"member": "Fe", "note": "It's at 2b (0.3333, 0.6667, 0.25).", "r²SCAN": 2.12}, {"member": "Co", "note": "It's at 2b (0.3333, 0.6667, 0.25).", "r²SCAN": 2.11, "HSE06": 2.0, "PBEsol": 2.29}, {"member": "As", "note": "It's at 2a (0, 0, 0).", "r²SCAN": 2.22, "HSE06": 2.15, "PBEsol": 2.33}, {"member": "Nb", "note": "It's at 2a (0, 0, 0).", "r²SCAN": 3.85, "HSE06": 3.8, "PBEsol": 4.21}, {"member": "Mo", "note": "It's rough in r²SCAN, for a reason that its own record gives. It's at 2a (0, 0, 0).", "r²SCAN": 4.29}, {"member": "Ru", "note": "It's rough in every method, for a reason that its own record gives. It's at 2b (0.3333, 0.6667, 0.25).", "r²SCAN": 4.03, "HSE06": 3.92, "PBEsol": 4.4}, {"member": "Rh", "note": "It's at 2b (0.3333, 0.6667, 0.25).", "r²SCAN": 3.75, "HSE06": 3.67, "PBEsol": 4.06}, {"member": "Cd", "note": "It's at 2b (0.3333, 0.6667, 0.25).", "r²SCAN": 4.45, "HSE06": 4.43, "PBEsol": 4.79}, {"member": "Sb", "note": "It's at 2b (0.3333, 0.6667, 0.25).", "r²SCAN": 4.02, "HSE06": 3.95, "PBEsol": 4.28}, {"member": "Er", "note": "It's rough in r²SCAN and PBEsol, for a reason that its own record gives. It's at 2a (0, 0, 0).", "r²SCAN": 6.22, "PBEsol": 6.41}, {"member": "Ta", "note": "It's at 2a (0, 0, 0).", "r²SCAN": 5.74, "HSE06": 5.62, "PBEsol": 6.08}, {"member": "W", "note": "It's rough in r²SCAN, for a reason that its own record gives. It's at 2a (0, 0, 0).", "r²SCAN": 6.63}, {"member": "Re", "note": "It's at 2b (0.3333, 0.6667, 0.25).", "r²SCAN": 5.58, "HSE06": 5.43, "PBEsol": 5.95}, {"member": "Ir", "note": "It's rough in PBEsol, for a reason that its own record gives. It's at 2b (0.3333, 0.6667, 0.25).", "r²SCAN": 5.28, "HSE06": 5.17, "PBEsol": 5.59}, {"member": "Bi", "note": "It's at 2b (0.3333, 0.6667, 0.25).", "r²SCAN": 5.57, "HSE06": 5.48, "PBEsol": 5.83}], "agreement": {"all methods": {"on_each_member's_sign": {"agree": 18, "disagree": 0}, "on_each_pair's_order": {"agree": 142, "disagree": 11}}, "PBEsol against r²SCAN": {"on_each_member's_sign": {"agree": 18, "disagree": 0}, "on_each_pair's_order": {"agree": 145, "disagree": 8}, "mean_difference": 0.351, "mean_absolute_difference_as_percent_of_the_mean_size": 9.4, "mean_absolute_difference_in_changes_between_members_as_percent_of_their_mean_size": 16.4}, "HSE06 against r²SCAN": {"on_each_member's_sign": {"agree": 17, "disagree": 0}, "on_each_pair's_order": {"agree": 133, "disagree": 3}, "mean_difference": -0.0604, "mean_absolute_difference_as_percent_of_the_mean_size": 2.0, "mean_absolute_difference_in_changes_between_members_as_percent_of_their_mean_size": 3.5}}}, {"quantity": "the fall in the conductivity, as a mean over directions, at 300 K with 1e20 defects per cm³, in per cent", "methods_and_checks": ["Each value is from VASP's force constants in that method, our T-matrix for one defect, and phono3py's Boltzmann equation, with our own sum over the three lowest branches. HSE06 and PBEsol take part of their force constants from r²SCAN, so the three aren't independent. Scattering by free carriers is left out, and for dopants that give them the measured added resistivity is typically four times r²SCAN's. For other impurities r²SCAN's is typically off by a factor of 1.6, either way. Both missed our pass mark of 1.5. Defects nearly always lower the conductivity, so the tally of signs says little here."], "members": [{"member": "P", "note": "It's at 2a (0, 0, 0).", "r²SCAN": 3.7, "HSE06": 4.2, "PBEsol": 4.1}, {"member": "K", "note": "It's at 2a (0, 0, 0).", "r²SCAN": 63.5, "HSE06": 65.3, "PBEsol": 72.6}, {"member": "Ca", "note": "It's at 2a (0, 0, 0).", "r²SCAN": 64.9, "HSE06": 67.0, "PBEsol": 66.3}, {"member": "V", "note": "It's at 2a (0, 0, 0).", "r²SCAN": 42.8, "HSE06": 44.3, "PBEsol": 45.6}, {"member": "Cr", "note": "It's rough in every method, for a reason that its own record gives. It's at 2b (0.3333, 0.6667, 0.25).", "r²SCAN": 43.6, "HSE06": 45.6, "PBEsol": 45.5}, {"member": "Mn", "note": "It's at 2a (0, 0, 0).", "r²SCAN": 45.5, "HSE06": 49.0, "PBEsol": 47.2}, {"member": "Fe", "note": "It's at 2b (0.3333, 0.6667, 0.25).", "r²SCAN": 46.6}, {"member": "Co", "note": "It's at 2b (0.3333, 0.6667, 0.25).", "r²SCAN": 46.6, "HSE06": 47.6, "PBEsol": 48.8}, {"member": "As", "note": "It's at 2a (0, 0, 0).", "r²SCAN": 47.8, "HSE06": 49.4, "PBEsol": 49.2}, {"member": "Nb", "note": "It's at 2a (0, 0, 0).", "r²SCAN": 61.3, "HSE06": 63.3, "PBEsol": 63.6}, {"member": "Mo", "note": "It's rough in r²SCAN, for a reason that its own record gives. It's at 2a (0, 0, 0).", "r²SCAN": 63.9}, {"member": "Ru", "note": "It's rough in every method, for a reason that its own record gives. It's at 2b (0.3333, 0.6667, 0.25).", "r²SCAN": 62.4, "HSE06": 64.0, "PBEsol": 64.6}, {"member": "Rh", "note": "It's at 2b (0.3333, 0.6667, 0.25).", "r²SCAN": 60.7, "HSE06": 62.5, "PBEsol": 62.8}, {"member": "Cd", "note": "It's at 2b (0.3333, 0.6667, 0.25).", "r²SCAN": 64.7, "HSE06": 66.8, "PBEsol": 66.5}, {"member": "Sb", "note": "It's at 2b (0.3333, 0.6667, 0.25).", "r²SCAN": 62.4, "HSE06": 64.2, "PBEsol": 63.9}, {"member": "Er", "note": "It's rough in r²SCAN and PBEsol, for a reason that its own record gives. It's at 2a (0, 0, 0).", "r²SCAN": 71.9, "PBEsol": 72.6}, {"member": "Ta", "note": "It's at 2a (0, 0, 0).", "r²SCAN": 70.3, "HSE06": 71.8, "PBEsol": 71.6}, {"member": "W", "note": "It's rough in r²SCAN, for a reason that its own record gives. It's at 2a (0, 0, 0).", "r²SCAN": 73.2}, {"member": "Re", "note": "It's at 2b (0.3333, 0.6667, 0.25).", "r²SCAN": 69.7, "HSE06": 71.1, "PBEsol": 71.2}, {"member": "Ir", "note": "It's rough in PBEsol, for a reason that its own record gives. It's at 2b (0.3333, 0.6667, 0.25).", "r²SCAN": 68.5, "HSE06": 70.1, "PBEsol": 69.9}, {"member": "Bi", "note": "It's at 2b (0.3333, 0.6667, 0.25).", "r²SCAN": 69.7, "HSE06": 71.3, "PBEsol": 70.7}], "agreement": {"margin": 1.0, "all methods": {"on_each_member's_sign": {"agree": 18, "disagree": 0}, "on_each_pair's_order": {"agree": 131, "disagree": 6, "too_close_to_tell": 16}}, "PBEsol against r²SCAN": {"on_each_member's_sign": {"agree": 18, "disagree": 0}, "on_each_pair's_order": {"agree": 134, "disagree": 5, "too_close_to_tell": 14}, "mean_difference": 2.04, "mean_absolute_difference_as_percent_of_the_mean_size": 3.6, "mean_absolute_difference_in_changes_between_members_as_percent_of_their_mean_size": 8.8}, "HSE06 against r²SCAN": {"on_each_member's_sign": {"agree": 17, "disagree": 0}, "on_each_pair's_order": {"agree": 124, "disagree": 1, "too_close_to_tell": 11}, "mean_difference": 1.73, "mean_absolute_difference_as_percent_of_the_mean_size": 3.1, "mean_absolute_difference_in_changes_between_members_as_percent_of_their_mean_size": 3.7}}}, {"quantity": "the guest's mean stiffness against being moved alone, as a change in per cent from that of the atom that it replaces", "methods_and_checks": ["Each value is from VASP's force constants in that method, our T-matrix for one defect, and phono3py's Boltzmann equation, with our own sum over the three lowest branches. HSE06 and PBEsol take part of their force constants from r²SCAN, so the three aren't independent. Scattering by free carriers is left out, and for dopants that give them the measured added resistivity is typically four times r²SCAN's. For other impurities r²SCAN's is typically off by a factor of 1.6, either way. Both missed our pass mark of 1.5."], "members": [{"member": "P", "note": "It's at 2a (0, 0, 0).", "r²SCAN": 16.0, "HSE06": 19.0, "PBEsol": 17.0}, {"member": "K", "note": "It's at 2a (0, 0, 0).", "r²SCAN": -63.0, "HSE06": -64.0, "PBEsol": -65.0}, {"member": "Ca", "note": "It's at 2a (0, 0, 0).", "r²SCAN": -55.0, "HSE06": -56.0, "PBEsol": -56.0}, {"member": "V", "note": "It's at 2a (0, 0, 0).", "r²SCAN": 4.0, "HSE06": 3.0, "PBEsol": 4.0}, {"member": "Cr", "note": "It's rough in every method, for a reason that its own record gives. It's at 2b (0.3333, 0.6667, 0.25).", "r²SCAN": -4.0, "HSE06": -6.0, "PBEsol": -2.0}, {"member": "Mn", "note": "It's at 2a (0, 0, 0).", "r²SCAN": -16.0, "HSE06": -23.0, "PBEsol": -13.0}, {"member": "Fe", "note": "It's at 2b (0.3333, 0.6667, 0.25).", "r²SCAN": -19.0}, {"member": "Co", "note": "It's at 2b (0.3333, 0.6667, 0.25).", "r²SCAN": -18.0, "HSE06": -16.0, "PBEsol": -18.0}, {"member": "As", "note": "It's at 2a (0, 0, 0).", "r²SCAN": 10.0, "HSE06": 12.0, "PBEsol": 10.0}, {"member": "Nb", "note": "It's at 2a (0, 0, 0).", "r²SCAN": 12.0, "HSE06": 12.0, "PBEsol": 13.0}, {"member": "Mo", "note": "It's rough in r²SCAN, for a reason that its own record gives. It's at 2a (0, 0, 0).", "r²SCAN": 2.0}, {"member": "Ru", "note": "It's rough in every method, for a reason that its own record gives. It's at 2b (0.3333, 0.6667, 0.25).", "r²SCAN": -13.0, "HSE06": -12.0, "PBEsol": -11.0}, {"member": "Rh", "note": "It's at 2b (0.3333, 0.6667, 0.25).", "r²SCAN": -24.0, "HSE06": -22.0, "PBEsol": -22.0}, {"member": "Cd", "note": "It's at 2b (0.3333, 0.6667, 0.25).", "r²SCAN": -52.0, "HSE06": -53.0, "PBEsol": -50.0}, {"member": "Sb", "note": "It's at 2b (0.3333, 0.6667, 0.25).", "r²SCAN": 14.0, "HSE06": 15.0, "PBEsol": 13.0}, {"member": "Er", "note": "It's rough in r²SCAN and PBEsol, for a reason that its own record gives. It's at 2a (0, 0, 0).", "r²SCAN": -32.0, "PBEsol": -32.0}, {"member": "Ta", "note": "It's at 2a (0, 0, 0).", "r²SCAN": 28.0, "HSE06": 27.0, "PBEsol": 28.0}, {"member": "W", "note": "It's rough in r²SCAN, for a reason that its own record gives. It's at 2a (0, 0, 0).", "r²SCAN": 17.0}, {"member": "Re", "note": "It's at 2b (0.3333, 0.6667, 0.25).", "r²SCAN": 12.0, "HSE06": 11.0, "PBEsol": 13.0}, {"member": "Ir", "note": "It's rough in PBEsol, for a reason that its own record gives. It's at 2b (0.3333, 0.6667, 0.25).", "r²SCAN": -11.0, "HSE06": -9.0, "PBEsol": -9.0}, {"member": "Bi", "note": "It's at 2b (0.3333, 0.6667, 0.25).", "r²SCAN": 7.0, "HSE06": 7.0, "PBEsol": 5.0}], "agreement": {"margin": 2.0, "all methods": {"on_each_member's_sign": {"agree": 17, "disagree": 0, "too_close_to_tell": 1}, "on_each_pair's_order": {"agree": 142, "disagree": 1, "too_close_to_tell": 10}}, "PBEsol against r²SCAN": {"on_each_member's_sign": {"agree": 17, "disagree": 0, "too_close_to_tell": 1}, "on_each_pair's_order": {"agree": 143, "disagree": 0, "too_close_to_tell": 10}, "mean_difference": 0.556, "mean_absolute_difference_as_percent_of_the_mean_size": 5.6, "mean_absolute_difference_in_changes_between_members_as_percent_of_their_mean_size": 5.6}, "HSE06 against r²SCAN": {"on_each_member's_sign": {"agree": 17, "disagree": 0}, "on_each_pair's_order": {"agree": 127, "disagree": 0, "too_close_to_tell": 9}, "mean_difference": -0.118, "mean_absolute_difference_as_percent_of_the_mean_size": 7.8, "mean_absolute_difference_in_changes_between_members_as_percent_of_their_mean_size": 8.0}}}]}